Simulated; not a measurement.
{"series": "XPS shifts: single H atoms in oxygen vacancies in amorphous In–Ga–Zn oxides in which Zn is 1/4 of the cations", "what_changes": "how much of the rest is Ga, in place of In, and the rate of cooling where the members' names differ in it", "about": "These values are gathered from the members' own records, and the series may have further members that aren't given here. A pair of members is compared in the methods that have both. The methods disagree on it if two put it in opposite orders, each by more than any stated margin, and it's otherwise too close to tell if one is within that margin. Signs are counted likewise. A percentage is null where the mean size is within the margin. Agreement between methods doesn't show that they're right.", "quantities": [{"quantity": "the mean over a film of the Ga 2p shift of a metal with a share of the trapped electrons at charge −1 (with two electrons trapped on metals), with the hole, in eV", "methods_and_checks": ["Plane-wave PAW DFT in VASP 6.6.1, with the potentials In_d, Ga_d_GW, Zn, O and H, at 450 eV, in a periodic amorphous cell of about 72 metal atoms, made self-consistent at the one k-point (¼, ¼, ¼). Each run begins with a rough one in PBEsol, which in a charged cell gives a BRMIX warning, as it starts from neutral atoms. Every run is a single point at a structure that r²SCAN relaxed in our DFT code, in a cell that a learned potential had quenched. A defect's structure is a minimum from a search about one site. It needn't be the lowest there, nor its charge the stable one. The cell has one defect for about 100 O, and a uniform background cancels any charge. Its O are matched to the perfect film's by the least movement, which also names any vacant site, and a distance from the defect is from the nearest of that site and its H. r²SCAN and LAK are meta-GGAs, and HSE06 is a screened hybrid. A shift is a core electron's binding energy, as XPS sees it, less its element's mean in the perfect cell. An initial-state shift has no hole, and is that of the depth of r²SCAN's 1s level, for the metals too. A shift with the hole comes from the cost in total energy of taking an electron from one atom's O 1s, In 3d, Ga 2p or Zn 2p shell and out of the cell, while the valence electrons relax, without spin, and the atoms and the other core electrons are held. That cost less the 1s level's depth is set against its mean over eight O, or two atoms of that metal, drawn at random from the perfect cell, and the difference is added to the initial-state shift. A defect's cell is aligned with the perfect one on the levels of the half of the atoms that lie furthest from the defect. The atoms described are any hydroxyl's O, the nearest metal to any H on metal and, where electrons are trapped, the nearby metal or pair of metals whose spheres gain most s electrons in r²SCAN. Beside an H, those must also match the metals that hold the electrons in our DFT code. If that leaves no O or no metal, the most changed one is added, which is that within 4 Å whose 1s level the defect moves most, up or down. In, Ga and Zn count as bonded to O within 2.65, 2.35 and 2.5 Å, and to H within 2.45, 2.2 and 2.25, and H to O within 1.3. An initial-state shift can have the wrong sign beside a defect: in our first 450 or so defects, r²SCAN's hole added 0.4 to 1.0 eV at a hydroxyl, and took 0.3 to 1.0 eV from a metal with trapped electrons, 0.2 ± 0.1 from a hydride's metal and 0.1 ± 0.2 from an O beside a vacancy. Beside a charged defect that was alone, with no free carriers, the shifts would be roughly 0.2 eV higher for each positive charge and lower for each negative one, which can be 100% of them, and that isn't added. The few drawn atoms leave the zero of the shifts with a hole unsure by about 0.04 eV, or 8% of a shift of 0.5 eV. In five defects' cells, a cutoff of 600 eV or four k-points moved r²SCAN's shifts by at most 0.01 eV, or 2% of their mean size. Between gases, such shifts were within about 5% of those of PySCF with all electrons, though each metal had only two or three gases. No larger cell was tried, and no second code has repeated a film. Against hydroxyls' measured O 1s shifts in eight crystalline hydroxides and oxyhydroxides, r²SCAN's were 14% (0.16 eV) off on average, mostly too small, which passes our bar of 25%. LAK's and HSE06's were 12% off. In amorphous InGaZnO₄, ZnGa₂O₄ and ZnAl₂O₄, seven separations of O 1s from a metal's line, less the same in that metal's own oxide, were 92% (0.23 eV) off in r²SCAN, which misses that bar, though the sources themselves scatter by 0.1 to 0.3 eV. The shifts of metal–metal bonds in GaSe and InSe had the right sign and were 33% too small, but are too few for a test. No shift at a vacancy or a hydride was checked. Sites with no such form, which can be most of them, give no value. Two sites that lead to one form count once, and a quantity is over those that have it in all its methods. The methods share their atoms, so they can agree on a difference that is only the sample's scatter."], "members": [{"member": "In:Ga:Zn = 2:1:1, cooled at 10 K/ps", "note": "Over 21 values, with a standard error of about 0.06. In 12, the form lies over another that a wider search found at its site. In 21, the form is of a sort that in HSE06 is almost never as stable as charge +1, except in Ga-rich films with no In. In 13, the form is shallow in r²SCAN, and may ionise in a larger cell. In 2, the form relaxes to another structure in HSE06. In 3, the form leaves a lasting rearrangement of the film.", "r²SCAN": -0.45, "LAK": -0.47, "HSE06": -0.48}, {"member": "In:Ga:Zn = 1:2:1, cooled at 10 K/ps", "note": "Over 21 values, with a standard error of about 0.04. In 21, the form is of a sort that in HSE06 is almost never as stable as charge +1, except in Ga-rich films with no In. In 9, the form lies over another that a wider search found at its site. In 5, the form is shallow in r²SCAN, and may ionise in a larger cell. In 1, the form relaxes to another structure in HSE06. In 4, the form leaves a lasting rearrangement of the film.", "r²SCAN": -0.65, "LAK": -0.69, "HSE06": -0.69}], "agreement": {"margin": 0.08, "all methods": {"on_each_member's_sign": {"agree": 2, "disagree": 0}, "on_each_pair's_order": {"agree": 1, "disagree": 0}}, "LAK against r²SCAN": {"on_each_member's_sign": {"agree": 2, "disagree": 0}, "on_each_pair's_order": {"agree": 1, "disagree": 0}, "mean_difference": -0.03, "mean_absolute_difference_as_percent_of_the_mean_size": 5.5, "mean_absolute_difference_in_changes_between_members_as_percent_of_their_mean_size": 10.0}, "HSE06 against r²SCAN": {"on_each_member's_sign": {"agree": 2, "disagree": 0}, "on_each_pair's_order": {"agree": 1, "disagree": 0}, "mean_difference": -0.035, "mean_absolute_difference_as_percent_of_the_mean_size": 6.4, "mean_absolute_difference_in_changes_between_members_as_percent_of_their_mean_size": 5.0}}}, {"quantity": "the mean over a film of the Ga 2p shift of the nearest metal to an H on metal at charge +1, with the hole, in eV", "methods_and_checks": ["Plane-wave PAW DFT in VASP 6.6.1, with the potentials In_d, Ga_d_GW, Zn, O and H, at 450 eV, in a periodic amorphous cell of about 72 metal atoms, made self-consistent at the one k-point (¼, ¼, ¼). Each run begins with a rough one in PBEsol, which in a charged cell gives a BRMIX warning, as it starts from neutral atoms. Every run is a single point at a structure that r²SCAN relaxed in our DFT code, in a cell that a learned potential had quenched. A defect's structure is a minimum from a search about one site. It needn't be the lowest there, nor its charge the stable one. The cell has one defect for about 100 O, and a uniform background cancels any charge. Its O are matched to the perfect film's by the least movement, which also names any vacant site, and a distance from the defect is from the nearest of that site and its H. r²SCAN and LAK are meta-GGAs, and HSE06 is a screened hybrid. A shift is a core electron's binding energy, as XPS sees it, less its element's mean in the perfect cell. An initial-state shift has no hole, and is that of the depth of r²SCAN's 1s level, for the metals too. A shift with the hole comes from the cost in total energy of taking an electron from one atom's O 1s, In 3d, Ga 2p or Zn 2p shell and out of the cell, while the valence electrons relax, without spin, and the atoms and the other core electrons are held. That cost less the 1s level's depth is set against its mean over eight O, or two atoms of that metal, drawn at random from the perfect cell, and the difference is added to the initial-state shift. A defect's cell is aligned with the perfect one on the levels of the half of the atoms that lie furthest from the defect. The atoms described are any hydroxyl's O, the nearest metal to any H on metal and, where electrons are trapped, the nearby metal or pair of metals whose spheres gain most s electrons in r²SCAN. Beside an H, those must also match the metals that hold the electrons in our DFT code. If that leaves no O or no metal, the most changed one is added, which is that within 4 Å whose 1s level the defect moves most, up or down. In, Ga and Zn count as bonded to O within 2.65, 2.35 and 2.5 Å, and to H within 2.45, 2.2 and 2.25, and H to O within 1.3. An initial-state shift can have the wrong sign beside a defect: in our first 450 or so defects, r²SCAN's hole added 0.4 to 1.0 eV at a hydroxyl, and took 0.3 to 1.0 eV from a metal with trapped electrons, 0.2 ± 0.1 from a hydride's metal and 0.1 ± 0.2 from an O beside a vacancy. Beside a charged defect that was alone, with no free carriers, the shifts would be roughly 0.2 eV higher for each positive charge and lower for each negative one, which can be 100% of them, and that isn't added. The few drawn atoms leave the zero of the shifts with a hole unsure by about 0.04 eV, or 8% of a shift of 0.5 eV. In five defects' cells, a cutoff of 600 eV or four k-points moved r²SCAN's shifts by at most 0.01 eV, or 2% of their mean size. Between gases, such shifts were within about 5% of those of PySCF with all electrons, though each metal had only two or three gases. No larger cell was tried, and no second code has repeated a film. Against hydroxyls' measured O 1s shifts in eight crystalline hydroxides and oxyhydroxides, r²SCAN's were 14% (0.16 eV) off on average, mostly too small, which passes our bar of 25%. LAK's and HSE06's were 12% off. In amorphous InGaZnO₄, ZnGa₂O₄ and ZnAl₂O₄, seven separations of O 1s from a metal's line, less the same in that metal's own oxide, were 92% (0.23 eV) off in r²SCAN, which misses that bar, though the sources themselves scatter by 0.1 to 0.3 eV. The shifts of metal–metal bonds in GaSe and InSe had the right sign and were 33% too small, but are too few for a test. No shift at a vacancy or a hydride was checked. Sites with no such form, which can be most of them, give no value. Two sites that lead to one form count once, and a quantity is over those that have it in all its methods. The methods share their atoms, so they can agree on a difference that is only the sample's scatter."], "members": [{"member": "In:Ga:Zn = 2:1:1, cooled at 10 K/ps", "note": "Over 8 values, with a standard error of about 0.08.", "r²SCAN": 0.25, "LAK": 0.25, "HSE06": 0.27}, {"member": "In:Ga:Zn = 1:2:1, cooled at 10 K/ps", "note": "Over 18 values, with a standard error of about 0.05. In 4, the form leaves a lasting rearrangement of the film.", "r²SCAN": 0.07, "LAK": 0.07, "HSE06": 0.06}], "agreement": {"margin": 0.12, "all methods": {"on_each_member's_sign": {"agree": 1, "disagree": 0, "too_close_to_tell": 1}, "on_each_pair's_order": {"agree": 1, "disagree": 0}}, "LAK against r²SCAN": {"on_each_member's_sign": {"agree": 1, "disagree": 0, "too_close_to_tell": 1}, "on_each_pair's_order": {"agree": 1, "disagree": 0}, "mean_difference": 0.0, "mean_absolute_difference_as_percent_of_the_mean_size": 0.0, "mean_absolute_difference_in_changes_between_members_as_percent_of_their_mean_size": 0.0}, "HSE06 against r²SCAN": {"on_each_member's_sign": {"agree": 1, "disagree": 0, "too_close_to_tell": 1}, "on_each_pair's_order": {"agree": 1, "disagree": 0}, "mean_difference": 0.005, "mean_absolute_difference_as_percent_of_the_mean_size": 9.4, "mean_absolute_difference_in_changes_between_members_as_percent_of_their_mean_size": 16.7}}}, {"quantity": "the mean over a film of the Ga 2p shift of the nearest metal to an H on metal at charge −1 (with two electrons trapped on metals), with the hole, in eV", "methods_and_checks": ["Plane-wave PAW DFT in VASP 6.6.1, with the potentials In_d, Ga_d_GW, Zn, O and H, at 450 eV, in a periodic amorphous cell of about 72 metal atoms, made self-consistent at the one k-point (¼, ¼, ¼). Each run begins with a rough one in PBEsol, which in a charged cell gives a BRMIX warning, as it starts from neutral atoms. Every run is a single point at a structure that r²SCAN relaxed in our DFT code, in a cell that a learned potential had quenched. A defect's structure is a minimum from a search about one site. It needn't be the lowest there, nor its charge the stable one. The cell has one defect for about 100 O, and a uniform background cancels any charge. Its O are matched to the perfect film's by the least movement, which also names any vacant site, and a distance from the defect is from the nearest of that site and its H. r²SCAN and LAK are meta-GGAs, and HSE06 is a screened hybrid. A shift is a core electron's binding energy, as XPS sees it, less its element's mean in the perfect cell. An initial-state shift has no hole, and is that of the depth of r²SCAN's 1s level, for the metals too. A shift with the hole comes from the cost in total energy of taking an electron from one atom's O 1s, In 3d, Ga 2p or Zn 2p shell and out of the cell, while the valence electrons relax, without spin, and the atoms and the other core electrons are held. That cost less the 1s level's depth is set against its mean over eight O, or two atoms of that metal, drawn at random from the perfect cell, and the difference is added to the initial-state shift. A defect's cell is aligned with the perfect one on the levels of the half of the atoms that lie furthest from the defect. The atoms described are any hydroxyl's O, the nearest metal to any H on metal and, where electrons are trapped, the nearby metal or pair of metals whose spheres gain most s electrons in r²SCAN. Beside an H, those must also match the metals that hold the electrons in our DFT code. If that leaves no O or no metal, the most changed one is added, which is that within 4 Å whose 1s level the defect moves most, up or down. In, Ga and Zn count as bonded to O within 2.65, 2.35 and 2.5 Å, and to H within 2.45, 2.2 and 2.25, and H to O within 1.3. An initial-state shift can have the wrong sign beside a defect: in our first 450 or so defects, r²SCAN's hole added 0.4 to 1.0 eV at a hydroxyl, and took 0.3 to 1.0 eV from a metal with trapped electrons, 0.2 ± 0.1 from a hydride's metal and 0.1 ± 0.2 from an O beside a vacancy. Beside a charged defect that was alone, with no free carriers, the shifts would be roughly 0.2 eV higher for each positive charge and lower for each negative one, which can be 100% of them, and that isn't added. The few drawn atoms leave the zero of the shifts with a hole unsure by about 0.04 eV, or 8% of a shift of 0.5 eV. In five defects' cells, a cutoff of 600 eV or four k-points moved r²SCAN's shifts by at most 0.01 eV, or 2% of their mean size. Between gases, such shifts were within about 5% of those of PySCF with all electrons, though each metal had only two or three gases. No larger cell was tried, and no second code has repeated a film. Against hydroxyls' measured O 1s shifts in eight crystalline hydroxides and oxyhydroxides, r²SCAN's were 14% (0.16 eV) off on average, mostly too small, which passes our bar of 25%. LAK's and HSE06's were 12% off. In amorphous InGaZnO₄, ZnGa₂O₄ and ZnAl₂O₄, seven separations of O 1s from a metal's line, less the same in that metal's own oxide, were 92% (0.23 eV) off in r²SCAN, which misses that bar, though the sources themselves scatter by 0.1 to 0.3 eV. The shifts of metal–metal bonds in GaSe and InSe had the right sign and were 33% too small, but are too few for a test. No shift at a vacancy or a hydride was checked. Sites with no such form, which can be most of them, give no value. Two sites that lead to one form count once, and a quantity is over those that have it in all its methods. The methods share their atoms, so they can agree on a difference that is only the sample's scatter."], "members": [{"member": "In:Ga:Zn = 2:1:1, cooled at 10 K/ps", "note": "Over 10 values, with a standard error of about 0.11. In 9, the form is shallow in r²SCAN, and may ionise in a larger cell. In 2, the form leaves a lasting rearrangement of the film. In 8, the form lies over another that a wider search found at its site. In 10, the form is of a sort that in HSE06 is almost never as stable as charge +1, except in Ga-rich films with no In. In 3, the form relaxes to another structure in HSE06.", "r²SCAN": -0.08, "LAK": -0.09, "HSE06": -0.1}, {"member": "In:Ga:Zn = 1:2:1, cooled at 10 K/ps", "note": "Over 15 values, with a standard error of about 0.07. In 15, the form is of a sort that in HSE06 is almost never as stable as charge +1, except in Ga-rich films with no In. In 6, the form leaves a lasting rearrangement of the film. In 7, the form lies over another that a wider search found at its site. In 5, the form is shallow in r²SCAN, and may ionise in a larger cell. In 1, the form relaxes to another structure in HSE06.", "r²SCAN": -0.24, "LAK": -0.24, "HSE06": -0.27}], "agreement": {"margin": 0.16, "all methods": {"on_each_member's_sign": {"agree": 1, "disagree": 0, "too_close_to_tell": 1}, "on_each_pair's_order": {"agree": 0, "disagree": 0, "too_close_to_tell": 1}}, "LAK against r²SCAN": {"on_each_member's_sign": {"agree": 1, "disagree": 0, "too_close_to_tell": 1}, "on_each_pair's_order": {"agree": 0, "disagree": 0, "too_close_to_tell": 1}, "mean_difference": -0.005, "mean_absolute_difference_as_percent_of_the_mean_size": null, "mean_absolute_difference_in_changes_between_members_as_percent_of_their_mean_size": null}, "HSE06 against r²SCAN": {"on_each_member's_sign": {"agree": 1, "disagree": 0, "too_close_to_tell": 1}, "on_each_pair's_order": {"agree": 0, "disagree": 0, "too_close_to_tell": 1}, "mean_difference": -0.025, "mean_absolute_difference_as_percent_of_the_mean_size": null, "mean_absolute_difference_in_changes_between_members_as_percent_of_their_mean_size": null}}}, {"quantity": "the mean over a film of the In 3d shift of a metal with a share of the trapped electrons at charge −1 (with two electrons trapped on metals), with the hole, in eV", "methods_and_checks": ["Plane-wave PAW DFT in VASP 6.6.1, with the potentials In_d, Ga_d_GW, Zn, O and H, at 450 eV, in a periodic amorphous cell of about 72 metal atoms, made self-consistent at the one k-point (¼, ¼, ¼). Each run begins with a rough one in PBEsol, which in a charged cell gives a BRMIX warning, as it starts from neutral atoms. Every run is a single point at a structure that r²SCAN relaxed in our DFT code, in a cell that a learned potential had quenched. A defect's structure is a minimum from a search about one site. It needn't be the lowest there, nor its charge the stable one. The cell has one defect for about 100 O, and a uniform background cancels any charge. Its O are matched to the perfect film's by the least movement, which also names any vacant site, and a distance from the defect is from the nearest of that site and its H. r²SCAN and LAK are meta-GGAs, and HSE06 is a screened hybrid. A shift is a core electron's binding energy, as XPS sees it, less its element's mean in the perfect cell. An initial-state shift has no hole, and is that of the depth of r²SCAN's 1s level, for the metals too. A shift with the hole comes from the cost in total energy of taking an electron from one atom's O 1s, In 3d, Ga 2p or Zn 2p shell and out of the cell, while the valence electrons relax, without spin, and the atoms and the other core electrons are held. That cost less the 1s level's depth is set against its mean over eight O, or two atoms of that metal, drawn at random from the perfect cell, and the difference is added to the initial-state shift. A defect's cell is aligned with the perfect one on the levels of the half of the atoms that lie furthest from the defect. The atoms described are any hydroxyl's O, the nearest metal to any H on metal and, where electrons are trapped, the nearby metal or pair of metals whose spheres gain most s electrons in r²SCAN. Beside an H, those must also match the metals that hold the electrons in our DFT code. If that leaves no O or no metal, the most changed one is added, which is that within 4 Å whose 1s level the defect moves most, up or down. In, Ga and Zn count as bonded to O within 2.65, 2.35 and 2.5 Å, and to H within 2.45, 2.2 and 2.25, and H to O within 1.3. An initial-state shift can have the wrong sign beside a defect: in our first 450 or so defects, r²SCAN's hole added 0.4 to 1.0 eV at a hydroxyl, and took 0.3 to 1.0 eV from a metal with trapped electrons, 0.2 ± 0.1 from a hydride's metal and 0.1 ± 0.2 from an O beside a vacancy. Beside a charged defect that was alone, with no free carriers, the shifts would be roughly 0.2 eV higher for each positive charge and lower for each negative one, which can be 100% of them, and that isn't added. The few drawn atoms leave the zero of the shifts with a hole unsure by about 0.04 eV, or 8% of a shift of 0.5 eV. In five defects' cells, a cutoff of 600 eV or four k-points moved r²SCAN's shifts by at most 0.01 eV, or 2% of their mean size. Between gases, such shifts were within about 5% of those of PySCF with all electrons, though each metal had only two or three gases. No larger cell was tried, and no second code has repeated a film. Against hydroxyls' measured O 1s shifts in eight crystalline hydroxides and oxyhydroxides, r²SCAN's were 14% (0.16 eV) off on average, mostly too small, which passes our bar of 25%. LAK's and HSE06's were 12% off. In amorphous InGaZnO₄, ZnGa₂O₄ and ZnAl₂O₄, seven separations of O 1s from a metal's line, less the same in that metal's own oxide, were 92% (0.23 eV) off in r²SCAN, which misses that bar, though the sources themselves scatter by 0.1 to 0.3 eV. The shifts of metal–metal bonds in GaSe and InSe had the right sign and were 33% too small, but are too few for a test. No shift at a vacancy or a hydride was checked. Sites with no such form, which can be most of them, give no value. Two sites that lead to one form count once, and a quantity is over those that have it in all its methods. The methods share their atoms, so they can agree on a difference that is only the sample's scatter."], "members": [{"member": "In:Ga:Zn = 2:1:1, cooled at 10 K/ps", "note": "Over 33 values, with a standard error of about 0.04. In 27, the form is shallow in r²SCAN, and may ionise in a larger cell. In 18, the form lies over another that a wider search found at its site. In 33, the form is of a sort that in HSE06 is almost never as stable as charge +1, except in Ga-rich films with no In. In 5, the form leaves a lasting rearrangement of the film. In 1, the form relaxes to another structure in HSE06.", "r²SCAN": -0.49, "LAK": -0.5, "HSE06": -0.55}, {"member": "In:Ga:Zn = 1:2:1, cooled at 10 K/ps", "note": "Over 22 values, with a standard error of about 0.06. In 22, the form is of a sort that in HSE06 is almost never as stable as charge +1, except in Ga-rich films with no In. In 6, the form leaves a lasting rearrangement of the film. In 12, the form lies over another that a wider search found at its site. In 6, the form is shallow in r²SCAN, and may ionise in a larger cell. In 1, the form relaxes to another structure in HSE06.", "r²SCAN": -0.5, "LAK": -0.51, "HSE06": -0.56}], "agreement": {"margin": 0.08, "all methods": {"on_each_member's_sign": {"agree": 2, "disagree": 0}, "on_each_pair's_order": {"agree": 0, "disagree": 0, "too_close_to_tell": 1}}, "LAK against r²SCAN": {"on_each_member's_sign": {"agree": 2, "disagree": 0}, "on_each_pair's_order": {"agree": 0, "disagree": 0, "too_close_to_tell": 1}, "mean_difference": -0.01, "mean_absolute_difference_as_percent_of_the_mean_size": 2.0, "mean_absolute_difference_in_changes_between_members_as_percent_of_their_mean_size": null}, "HSE06 against r²SCAN": {"on_each_member's_sign": {"agree": 2, "disagree": 0}, "on_each_pair's_order": {"agree": 0, "disagree": 0, "too_close_to_tell": 1}, "mean_difference": -0.06, "mean_absolute_difference_as_percent_of_the_mean_size": 12.1, "mean_absolute_difference_in_changes_between_members_as_percent_of_their_mean_size": null}}}, {"quantity": "the mean over a film of the In 3d shift of the nearest metal to an H on metal at charge −1 (with two electrons trapped on metals), with the hole, in eV", "methods_and_checks": ["Plane-wave PAW DFT in VASP 6.6.1, with the potentials In_d, Ga_d_GW, Zn, O and H, at 450 eV, in a periodic amorphous cell of about 72 metal atoms, made self-consistent at the one k-point (¼, ¼, ¼). Each run begins with a rough one in PBEsol, which in a charged cell gives a BRMIX warning, as it starts from neutral atoms. Every run is a single point at a structure that r²SCAN relaxed in our DFT code, in a cell that a learned potential had quenched. A defect's structure is a minimum from a search about one site. It needn't be the lowest there, nor its charge the stable one. The cell has one defect for about 100 O, and a uniform background cancels any charge. Its O are matched to the perfect film's by the least movement, which also names any vacant site, and a distance from the defect is from the nearest of that site and its H. r²SCAN and LAK are meta-GGAs, and HSE06 is a screened hybrid. A shift is a core electron's binding energy, as XPS sees it, less its element's mean in the perfect cell. An initial-state shift has no hole, and is that of the depth of r²SCAN's 1s level, for the metals too. A shift with the hole comes from the cost in total energy of taking an electron from one atom's O 1s, In 3d, Ga 2p or Zn 2p shell and out of the cell, while the valence electrons relax, without spin, and the atoms and the other core electrons are held. That cost less the 1s level's depth is set against its mean over eight O, or two atoms of that metal, drawn at random from the perfect cell, and the difference is added to the initial-state shift. A defect's cell is aligned with the perfect one on the levels of the half of the atoms that lie furthest from the defect. The atoms described are any hydroxyl's O, the nearest metal to any H on metal and, where electrons are trapped, the nearby metal or pair of metals whose spheres gain most s electrons in r²SCAN. Beside an H, those must also match the metals that hold the electrons in our DFT code. If that leaves no O or no metal, the most changed one is added, which is that within 4 Å whose 1s level the defect moves most, up or down. In, Ga and Zn count as bonded to O within 2.65, 2.35 and 2.5 Å, and to H within 2.45, 2.2 and 2.25, and H to O within 1.3. An initial-state shift can have the wrong sign beside a defect: in our first 450 or so defects, r²SCAN's hole added 0.4 to 1.0 eV at a hydroxyl, and took 0.3 to 1.0 eV from a metal with trapped electrons, 0.2 ± 0.1 from a hydride's metal and 0.1 ± 0.2 from an O beside a vacancy. Beside a charged defect that was alone, with no free carriers, the shifts would be roughly 0.2 eV higher for each positive charge and lower for each negative one, which can be 100% of them, and that isn't added. The few drawn atoms leave the zero of the shifts with a hole unsure by about 0.04 eV, or 8% of a shift of 0.5 eV. In five defects' cells, a cutoff of 600 eV or four k-points moved r²SCAN's shifts by at most 0.01 eV, or 2% of their mean size. Between gases, such shifts were within about 5% of those of PySCF with all electrons, though each metal had only two or three gases. No larger cell was tried, and no second code has repeated a film. Against hydroxyls' measured O 1s shifts in eight crystalline hydroxides and oxyhydroxides, r²SCAN's were 14% (0.16 eV) off on average, mostly too small, which passes our bar of 25%. LAK's and HSE06's were 12% off. In amorphous InGaZnO₄, ZnGa₂O₄ and ZnAl₂O₄, seven separations of O 1s from a metal's line, less the same in that metal's own oxide, were 92% (0.23 eV) off in r²SCAN, which misses that bar, though the sources themselves scatter by 0.1 to 0.3 eV. The shifts of metal–metal bonds in GaSe and InSe had the right sign and were 33% too small, but are too few for a test. No shift at a vacancy or a hydride was checked. Sites with no such form, which can be most of them, give no value. Two sites that lead to one form count once, and a quantity is over those that have it in all its methods. The methods share their atoms, so they can agree on a difference that is only the sample's scatter."], "members": [{"member": "In:Ga:Zn = 2:1:1, cooled at 10 K/ps", "note": "Over 10 values, with a standard error of about 0.06. In 7, the form is shallow in r²SCAN, and may ionise in a larger cell. In 4, the form lies over another that a wider search found at its site. In 10, the form is of a sort that in HSE06 is almost never as stable as charge +1, except in Ga-rich films with no In. In 2, the form leaves a lasting rearrangement of the film.", "r²SCAN": -0.13, "LAK": -0.13, "HSE06": -0.15}, {"member": "In:Ga:Zn = 1:2:1, cooled at 10 K/ps", "note": "Over 4 values, with a standard error of about 0.05. In 2, the form lies over another that a wider search found at its site. In 4, the form is of a sort that in HSE06 is almost never as stable as charge +1, except in Ga-rich films with no In. In 1, the form is shallow in r²SCAN, and may ionise in a larger cell.", "r²SCAN": -0.01, "LAK": -0.02, "HSE06": -0.03}], "agreement": {"margin": 0.09, "all methods": {"on_each_member's_sign": {"agree": 1, "disagree": 0, "too_close_to_tell": 1}, "on_each_pair's_order": {"agree": 1, "disagree": 0}}, "LAK against r²SCAN": {"on_each_member's_sign": {"agree": 1, "disagree": 0, "too_close_to_tell": 1}, "on_each_pair's_order": {"agree": 1, "disagree": 0}, "mean_difference": -0.005, "mean_absolute_difference_as_percent_of_the_mean_size": null, "mean_absolute_difference_in_changes_between_members_as_percent_of_their_mean_size": 8.3}, "HSE06 against r²SCAN": {"on_each_member's_sign": {"agree": 1, "disagree": 0, "too_close_to_tell": 1}, "on_each_pair's_order": {"agree": 1, "disagree": 0}, "mean_difference": -0.02, "mean_absolute_difference_as_percent_of_the_mean_size": null, "mean_absolute_difference_in_changes_between_members_as_percent_of_their_mean_size": 0.0}}}, {"quantity": "the mean over a film of the O 1s shift of the most changed O within 4 Å at charge +1, with the hole, in eV", "methods_and_checks": ["Plane-wave PAW DFT in VASP 6.6.1, with the potentials In_d, Ga_d_GW, Zn, O and H, at 450 eV, in a periodic amorphous cell of about 72 metal atoms, made self-consistent at the one k-point (¼, ¼, ¼). Each run begins with a rough one in PBEsol, which in a charged cell gives a BRMIX warning, as it starts from neutral atoms. Every run is a single point at a structure that r²SCAN relaxed in our DFT code, in a cell that a learned potential had quenched. A defect's structure is a minimum from a search about one site. It needn't be the lowest there, nor its charge the stable one. The cell has one defect for about 100 O, and a uniform background cancels any charge. Its O are matched to the perfect film's by the least movement, which also names any vacant site, and a distance from the defect is from the nearest of that site and its H. r²SCAN and LAK are meta-GGAs, and HSE06 is a screened hybrid. A shift is a core electron's binding energy, as XPS sees it, less its element's mean in the perfect cell. An initial-state shift has no hole, and is that of the depth of r²SCAN's 1s level, for the metals too. A shift with the hole comes from the cost in total energy of taking an electron from one atom's O 1s, In 3d, Ga 2p or Zn 2p shell and out of the cell, while the valence electrons relax, without spin, and the atoms and the other core electrons are held. That cost less the 1s level's depth is set against its mean over eight O, or two atoms of that metal, drawn at random from the perfect cell, and the difference is added to the initial-state shift. A defect's cell is aligned with the perfect one on the levels of the half of the atoms that lie furthest from the defect. The atoms described are any hydroxyl's O, the nearest metal to any H on metal and, where electrons are trapped, the nearby metal or pair of metals whose spheres gain most s electrons in r²SCAN. Beside an H, those must also match the metals that hold the electrons in our DFT code. If that leaves no O or no metal, the most changed one is added, which is that within 4 Å whose 1s level the defect moves most, up or down. In, Ga and Zn count as bonded to O within 2.65, 2.35 and 2.5 Å, and to H within 2.45, 2.2 and 2.25, and H to O within 1.3. An initial-state shift can have the wrong sign beside a defect: in our first 450 or so defects, r²SCAN's hole added 0.4 to 1.0 eV at a hydroxyl, and took 0.3 to 1.0 eV from a metal with trapped electrons, 0.2 ± 0.1 from a hydride's metal and 0.1 ± 0.2 from an O beside a vacancy. Beside a charged defect that was alone, with no free carriers, the shifts would be roughly 0.2 eV higher for each positive charge and lower for each negative one, which can be 100% of them, and that isn't added. The few drawn atoms leave the zero of the shifts with a hole unsure by about 0.04 eV, or 8% of a shift of 0.5 eV. In five defects' cells, a cutoff of 600 eV or four k-points moved r²SCAN's shifts by at most 0.01 eV, or 2% of their mean size. Between gases, such shifts were within about 5% of those of PySCF with all electrons, though each metal had only two or three gases. No larger cell was tried, and no second code has repeated a film. Against hydroxyls' measured O 1s shifts in eight crystalline hydroxides and oxyhydroxides, r²SCAN's were 14% (0.16 eV) off on average, mostly too small, which passes our bar of 25%. LAK's and HSE06's were 12% off. In amorphous InGaZnO₄, ZnGa₂O₄ and ZnAl₂O₄, seven separations of O 1s from a metal's line, less the same in that metal's own oxide, were 92% (0.23 eV) off in r²SCAN, which misses that bar, though the sources themselves scatter by 0.1 to 0.3 eV. The shifts of metal–metal bonds in GaSe and InSe had the right sign and were 33% too small, but are too few for a test. No shift at a vacancy or a hydride was checked. Sites with no such form, which can be most of them, give no value. Two sites that lead to one form count once, and a quantity is over those that have it in all its methods. The methods share their atoms, so they can agree on a difference that is only the sample's scatter."], "members": [{"member": "In:Ga:Zn = 2:1:1, cooled at 10 K/ps", "note": "Over 24 values, with a standard error of about 0.08. In 4, the form leaves a lasting rearrangement of the film.", "r²SCAN": 0.26, "LAK": 0.26, "HSE06": 0.26}, {"member": "In:Ga:Zn = 1:2:1, cooled at 10 K/ps", "note": "Over 24 values, with a standard error of about 0.10. In 7, the form leaves a lasting rearrangement of the film. In 2, the form lies over another that a wider search found at its site.", "r²SCAN": 0.24, "LAK": 0.25, "HSE06": 0.26}], "agreement": {"margin": 0.14, "all methods": {"on_each_member's_sign": {"agree": 2, "disagree": 0}, "on_each_pair's_order": {"agree": 0, "disagree": 0, "too_close_to_tell": 1}}, "LAK against r²SCAN": {"on_each_member's_sign": {"agree": 2, "disagree": 0}, "on_each_pair's_order": {"agree": 0, "disagree": 0, "too_close_to_tell": 1}, "mean_difference": 0.005, "mean_absolute_difference_as_percent_of_the_mean_size": 2.0, "mean_absolute_difference_in_changes_between_members_as_percent_of_their_mean_size": null}, "HSE06 against r²SCAN": {"on_each_member's_sign": {"agree": 2, "disagree": 0}, "on_each_pair's_order": {"agree": 0, "disagree": 0, "too_close_to_tell": 1}, "mean_difference": 0.01, "mean_absolute_difference_as_percent_of_the_mean_size": 4.0, "mean_absolute_difference_in_changes_between_members_as_percent_of_their_mean_size": null}}}, {"quantity": "the mean over a film of the O 1s shift of the most changed O within 4 Å at charge −1 (with two electrons trapped on metals), with the hole, in eV", "methods_and_checks": ["Plane-wave PAW DFT in VASP 6.6.1, with the potentials In_d, Ga_d_GW, Zn, O and H, at 450 eV, in a periodic amorphous cell of about 72 metal atoms, made self-consistent at the one k-point (¼, ¼, ¼). Each run begins with a rough one in PBEsol, which in a charged cell gives a BRMIX warning, as it starts from neutral atoms. Every run is a single point at a structure that r²SCAN relaxed in our DFT code, in a cell that a learned potential had quenched. A defect's structure is a minimum from a search about one site. It needn't be the lowest there, nor its charge the stable one. The cell has one defect for about 100 O, and a uniform background cancels any charge. Its O are matched to the perfect film's by the least movement, which also names any vacant site, and a distance from the defect is from the nearest of that site and its H. r²SCAN and LAK are meta-GGAs, and HSE06 is a screened hybrid. A shift is a core electron's binding energy, as XPS sees it, less its element's mean in the perfect cell. An initial-state shift has no hole, and is that of the depth of r²SCAN's 1s level, for the metals too. A shift with the hole comes from the cost in total energy of taking an electron from one atom's O 1s, In 3d, Ga 2p or Zn 2p shell and out of the cell, while the valence electrons relax, without spin, and the atoms and the other core electrons are held. That cost less the 1s level's depth is set against its mean over eight O, or two atoms of that metal, drawn at random from the perfect cell, and the difference is added to the initial-state shift. A defect's cell is aligned with the perfect one on the levels of the half of the atoms that lie furthest from the defect. The atoms described are any hydroxyl's O, the nearest metal to any H on metal and, where electrons are trapped, the nearby metal or pair of metals whose spheres gain most s electrons in r²SCAN. Beside an H, those must also match the metals that hold the electrons in our DFT code. If that leaves no O or no metal, the most changed one is added, which is that within 4 Å whose 1s level the defect moves most, up or down. In, Ga and Zn count as bonded to O within 2.65, 2.35 and 2.5 Å, and to H within 2.45, 2.2 and 2.25, and H to O within 1.3. An initial-state shift can have the wrong sign beside a defect: in our first 450 or so defects, r²SCAN's hole added 0.4 to 1.0 eV at a hydroxyl, and took 0.3 to 1.0 eV from a metal with trapped electrons, 0.2 ± 0.1 from a hydride's metal and 0.1 ± 0.2 from an O beside a vacancy. Beside a charged defect that was alone, with no free carriers, the shifts would be roughly 0.2 eV higher for each positive charge and lower for each negative one, which can be 100% of them, and that isn't added. The few drawn atoms leave the zero of the shifts with a hole unsure by about 0.04 eV, or 8% of a shift of 0.5 eV. In five defects' cells, a cutoff of 600 eV or four k-points moved r²SCAN's shifts by at most 0.01 eV, or 2% of their mean size. Between gases, such shifts were within about 5% of those of PySCF with all electrons, though each metal had only two or three gases. No larger cell was tried, and no second code has repeated a film. Against hydroxyls' measured O 1s shifts in eight crystalline hydroxides and oxyhydroxides, r²SCAN's were 14% (0.16 eV) off on average, mostly too small, which passes our bar of 25%. LAK's and HSE06's were 12% off. In amorphous InGaZnO₄, ZnGa₂O₄ and ZnAl₂O₄, seven separations of O 1s from a metal's line, less the same in that metal's own oxide, were 92% (0.23 eV) off in r²SCAN, which misses that bar, though the sources themselves scatter by 0.1 to 0.3 eV. The shifts of metal–metal bonds in GaSe and InSe had the right sign and were 33% too small, but are too few for a test. No shift at a vacancy or a hydride was checked. Sites with no such form, which can be most of them, give no value. Two sites that lead to one form count once, and a quantity is over those that have it in all its methods. The methods share their atoms, so they can agree on a difference that is only the sample's scatter."], "members": [{"member": "In:Ga:Zn = 2:1:1, cooled at 10 K/ps", "note": "Over 34 values, with a standard error of about 0.08. In 26, the form is shallow in r²SCAN, and may ionise in a larger cell. In 21, the form lies over another that a wider search found at its site. In 34, the form is of a sort that in HSE06 is almost never as stable as charge +1, except in Ga-rich films with no In. In 6, the form leaves a lasting rearrangement of the film. In 3, the form relaxes to another structure in HSE06.", "r²SCAN": -0.25, "LAK": -0.27, "HSE06": -0.27}, {"member": "In:Ga:Zn = 1:2:1, cooled at 10 K/ps", "note": "Over 28 values, with a standard error of about 0.08. In 28, the form is of a sort that in HSE06 is almost never as stable as charge +1, except in Ga-rich films with no In. In 7, the form leaves a lasting rearrangement of the film. In 13, the form lies over another that a wider search found at its site. In 9, the form is shallow in r²SCAN, and may ionise in a larger cell. In 1, the form relaxes to another structure in HSE06.", "r²SCAN": -0.37, "LAK": -0.39, "HSE06": -0.4}], "agreement": {"margin": 0.11, "all methods": {"on_each_member's_sign": {"agree": 2, "disagree": 0}, "on_each_pair's_order": {"agree": 1, "disagree": 0}}, "LAK against r²SCAN": {"on_each_member's_sign": {"agree": 2, "disagree": 0}, "on_each_pair's_order": {"agree": 1, "disagree": 0}, "mean_difference": -0.02, "mean_absolute_difference_as_percent_of_the_mean_size": 6.5, "mean_absolute_difference_in_changes_between_members_as_percent_of_their_mean_size": 0.0}, "HSE06 against r²SCAN": {"on_each_member's_sign": {"agree": 2, "disagree": 0}, "on_each_pair's_order": {"agree": 1, "disagree": 0}, "mean_difference": -0.025, "mean_absolute_difference_as_percent_of_the_mean_size": 8.1, "mean_absolute_difference_in_changes_between_members_as_percent_of_their_mean_size": 8.3}}}, {"quantity": "the mean over a film of the Zn 2p shift of a metal with a share of the trapped electrons at charge −1 (with two electrons trapped on metals), with the hole, in eV", "methods_and_checks": ["Plane-wave PAW DFT in VASP 6.6.1, with the potentials In_d, Ga_d_GW, Zn, O and H, at 450 eV, in a periodic amorphous cell of about 72 metal atoms, made self-consistent at the one k-point (¼, ¼, ¼). Each run begins with a rough one in PBEsol, which in a charged cell gives a BRMIX warning, as it starts from neutral atoms. Every run is a single point at a structure that r²SCAN relaxed in our DFT code, in a cell that a learned potential had quenched. A defect's structure is a minimum from a search about one site. It needn't be the lowest there, nor its charge the stable one. The cell has one defect for about 100 O, and a uniform background cancels any charge. Its O are matched to the perfect film's by the least movement, which also names any vacant site, and a distance from the defect is from the nearest of that site and its H. r²SCAN and LAK are meta-GGAs, and HSE06 is a screened hybrid. A shift is a core electron's binding energy, as XPS sees it, less its element's mean in the perfect cell. An initial-state shift has no hole, and is that of the depth of r²SCAN's 1s level, for the metals too. A shift with the hole comes from the cost in total energy of taking an electron from one atom's O 1s, In 3d, Ga 2p or Zn 2p shell and out of the cell, while the valence electrons relax, without spin, and the atoms and the other core electrons are held. That cost less the 1s level's depth is set against its mean over eight O, or two atoms of that metal, drawn at random from the perfect cell, and the difference is added to the initial-state shift. A defect's cell is aligned with the perfect one on the levels of the half of the atoms that lie furthest from the defect. The atoms described are any hydroxyl's O, the nearest metal to any H on metal and, where electrons are trapped, the nearby metal or pair of metals whose spheres gain most s electrons in r²SCAN. Beside an H, those must also match the metals that hold the electrons in our DFT code. If that leaves no O or no metal, the most changed one is added, which is that within 4 Å whose 1s level the defect moves most, up or down. In, Ga and Zn count as bonded to O within 2.65, 2.35 and 2.5 Å, and to H within 2.45, 2.2 and 2.25, and H to O within 1.3. An initial-state shift can have the wrong sign beside a defect: in our first 450 or so defects, r²SCAN's hole added 0.4 to 1.0 eV at a hydroxyl, and took 0.3 to 1.0 eV from a metal with trapped electrons, 0.2 ± 0.1 from a hydride's metal and 0.1 ± 0.2 from an O beside a vacancy. Beside a charged defect that was alone, with no free carriers, the shifts would be roughly 0.2 eV higher for each positive charge and lower for each negative one, which can be 100% of them, and that isn't added. The few drawn atoms leave the zero of the shifts with a hole unsure by about 0.04 eV, or 8% of a shift of 0.5 eV. In five defects' cells, a cutoff of 600 eV or four k-points moved r²SCAN's shifts by at most 0.01 eV, or 2% of their mean size. Between gases, such shifts were within about 5% of those of PySCF with all electrons, though each metal had only two or three gases. No larger cell was tried, and no second code has repeated a film. Against hydroxyls' measured O 1s shifts in eight crystalline hydroxides and oxyhydroxides, r²SCAN's were 14% (0.16 eV) off on average, mostly too small, which passes our bar of 25%. LAK's and HSE06's were 12% off. In amorphous InGaZnO₄, ZnGa₂O₄ and ZnAl₂O₄, seven separations of O 1s from a metal's line, less the same in that metal's own oxide, were 92% (0.23 eV) off in r²SCAN, which misses that bar, though the sources themselves scatter by 0.1 to 0.3 eV. The shifts of metal–metal bonds in GaSe and InSe had the right sign and were 33% too small, but are too few for a test. No shift at a vacancy or a hydride was checked. Sites with no such form, which can be most of them, give no value. Two sites that lead to one form count once, and a quantity is over those that have it in all its methods. The methods share their atoms, so they can agree on a difference that is only the sample's scatter."], "members": [{"member": "In:Ga:Zn = 2:1:1, cooled at 10 K/ps", "note": "Over 5 values, with a standard error of about 0.12. In 4, the form is shallow in r²SCAN, and may ionise in a larger cell. In 2, the form leaves a lasting rearrangement of the film. In 4, the form lies over another that a wider search found at its site. In 5, the form is of a sort that in HSE06 is almost never as stable as charge +1, except in Ga-rich films with no In. In 1, the form relaxes to another structure in HSE06.", "r²SCAN": 0.2, "LAK": 0.16, "HSE06": 0.15}, {"member": "In:Ga:Zn = 1:2:1, cooled at 10 K/ps", "note": "Over 7 values, with a standard error of about 0.08. In 7, the form is of a sort that in HSE06 is almost never as stable as charge +1, except in Ga-rich films with no In. In 3, the form is shallow in r²SCAN, and may ionise in a larger cell. In 3, the form lies over another that a wider search found at its site.", "r²SCAN": -0.21, "LAK": -0.26, "HSE06": -0.27}], "agreement": {"margin": 0.17, "all methods": {"on_each_member's_sign": {"agree": 1, "disagree": 0, "too_close_to_tell": 1}, "on_each_pair's_order": {"agree": 1, "disagree": 0}}, "LAK against r²SCAN": {"on_each_member's_sign": {"agree": 1, "disagree": 0, "too_close_to_tell": 1}, "on_each_pair's_order": {"agree": 1, "disagree": 0}, "mean_difference": -0.045, "mean_absolute_difference_as_percent_of_the_mean_size": 22.0, "mean_absolute_difference_in_changes_between_members_as_percent_of_their_mean_size": 2.4}, "HSE06 against r²SCAN": {"on_each_member's_sign": {"agree": 1, "disagree": 0, "too_close_to_tell": 1}, "on_each_pair's_order": {"agree": 1, "disagree": 0}, "mean_difference": -0.055, "mean_absolute_difference_as_percent_of_the_mean_size": 26.8, "mean_absolute_difference_in_changes_between_members_as_percent_of_their_mean_size": 2.4}}}, {"quantity": "the mean over a film of the Zn 2p shift of the nearest metal to an H on metal at charge +1, with the hole, in eV", "methods_and_checks": ["Plane-wave PAW DFT in VASP 6.6.1, with the potentials In_d, Ga_d_GW, Zn, O and H, at 450 eV, in a periodic amorphous cell of about 72 metal atoms, made self-consistent at the one k-point (¼, ¼, ¼). Each run begins with a rough one in PBEsol, which in a charged cell gives a BRMIX warning, as it starts from neutral atoms. Every run is a single point at a structure that r²SCAN relaxed in our DFT code, in a cell that a learned potential had quenched. A defect's structure is a minimum from a search about one site. It needn't be the lowest there, nor its charge the stable one. The cell has one defect for about 100 O, and a uniform background cancels any charge. Its O are matched to the perfect film's by the least movement, which also names any vacant site, and a distance from the defect is from the nearest of that site and its H. r²SCAN and LAK are meta-GGAs, and HSE06 is a screened hybrid. A shift is a core electron's binding energy, as XPS sees it, less its element's mean in the perfect cell. An initial-state shift has no hole, and is that of the depth of r²SCAN's 1s level, for the metals too. A shift with the hole comes from the cost in total energy of taking an electron from one atom's O 1s, In 3d, Ga 2p or Zn 2p shell and out of the cell, while the valence electrons relax, without spin, and the atoms and the other core electrons are held. That cost less the 1s level's depth is set against its mean over eight O, or two atoms of that metal, drawn at random from the perfect cell, and the difference is added to the initial-state shift. A defect's cell is aligned with the perfect one on the levels of the half of the atoms that lie furthest from the defect. The atoms described are any hydroxyl's O, the nearest metal to any H on metal and, where electrons are trapped, the nearby metal or pair of metals whose spheres gain most s electrons in r²SCAN. Beside an H, those must also match the metals that hold the electrons in our DFT code. If that leaves no O or no metal, the most changed one is added, which is that within 4 Å whose 1s level the defect moves most, up or down. In, Ga and Zn count as bonded to O within 2.65, 2.35 and 2.5 Å, and to H within 2.45, 2.2 and 2.25, and H to O within 1.3. An initial-state shift can have the wrong sign beside a defect: in our first 450 or so defects, r²SCAN's hole added 0.4 to 1.0 eV at a hydroxyl, and took 0.3 to 1.0 eV from a metal with trapped electrons, 0.2 ± 0.1 from a hydride's metal and 0.1 ± 0.2 from an O beside a vacancy. Beside a charged defect that was alone, with no free carriers, the shifts would be roughly 0.2 eV higher for each positive charge and lower for each negative one, which can be 100% of them, and that isn't added. The few drawn atoms leave the zero of the shifts with a hole unsure by about 0.04 eV, or 8% of a shift of 0.5 eV. In five defects' cells, a cutoff of 600 eV or four k-points moved r²SCAN's shifts by at most 0.01 eV, or 2% of their mean size. Between gases, such shifts were within about 5% of those of PySCF with all electrons, though each metal had only two or three gases. No larger cell was tried, and no second code has repeated a film. Against hydroxyls' measured O 1s shifts in eight crystalline hydroxides and oxyhydroxides, r²SCAN's were 14% (0.16 eV) off on average, mostly too small, which passes our bar of 25%. LAK's and HSE06's were 12% off. In amorphous InGaZnO₄, ZnGa₂O₄ and ZnAl₂O₄, seven separations of O 1s from a metal's line, less the same in that metal's own oxide, were 92% (0.23 eV) off in r²SCAN, which misses that bar, though the sources themselves scatter by 0.1 to 0.3 eV. The shifts of metal–metal bonds in GaSe and InSe had the right sign and were 33% too small, but are too few for a test. No shift at a vacancy or a hydride was checked. Sites with no such form, which can be most of them, give no value. Two sites that lead to one form count once, and a quantity is over those that have it in all its methods. The methods share their atoms, so they can agree on a difference that is only the sample's scatter."], "members": [{"member": "In:Ga:Zn = 2:1:1, cooled at 10 K/ps", "note": "Over 7 values, with a standard error of about 0.09. In 1, the form leaves a lasting rearrangement of the film.", "r²SCAN": 0.42, "LAK": 0.44, "HSE06": 0.43}, {"member": "In:Ga:Zn = 1:2:1, cooled at 10 K/ps", "note": "Over 4 values, with a standard error of about 0.18. In 2, the form leaves a lasting rearrangement of the film. In 2, the form lies over another that a wider search found at its site.", "r²SCAN": 0.18, "LAK": 0.15, "HSE06": 0.17}], "agreement": {"margin": 0.25, "all methods": {"on_each_member's_sign": {"agree": 1, "disagree": 0, "too_close_to_tell": 1}, "on_each_pair's_order": {"agree": 0, "disagree": 0, "too_close_to_tell": 1}}, "LAK against r²SCAN": {"on_each_member's_sign": {"agree": 1, "disagree": 0, "too_close_to_tell": 1}, "on_each_pair's_order": {"agree": 0, "disagree": 0, "too_close_to_tell": 1}, "mean_difference": -0.005, "mean_absolute_difference_as_percent_of_the_mean_size": 8.3, "mean_absolute_difference_in_changes_between_members_as_percent_of_their_mean_size": null}, "HSE06 against r²SCAN": {"on_each_member's_sign": {"agree": 1, "disagree": 0, "too_close_to_tell": 1}, "on_each_pair's_order": {"agree": 0, "disagree": 0, "too_close_to_tell": 1}, "mean_difference": 0.0, "mean_absolute_difference_as_percent_of_the_mean_size": 3.3, "mean_absolute_difference_in_changes_between_members_as_percent_of_their_mean_size": null}}}, {"quantity": "the mean over a film of the Zn 2p shift of the nearest metal to an H on metal at charge −1 (with two electrons trapped on metals), with the hole, in eV", "methods_and_checks": ["Plane-wave PAW DFT in VASP 6.6.1, with the potentials In_d, Ga_d_GW, Zn, O and H, at 450 eV, in a periodic amorphous cell of about 72 metal atoms, made self-consistent at the one k-point (¼, ¼, ¼). Each run begins with a rough one in PBEsol, which in a charged cell gives a BRMIX warning, as it starts from neutral atoms. Every run is a single point at a structure that r²SCAN relaxed in our DFT code, in a cell that a learned potential had quenched. A defect's structure is a minimum from a search about one site. It needn't be the lowest there, nor its charge the stable one. The cell has one defect for about 100 O, and a uniform background cancels any charge. Its O are matched to the perfect film's by the least movement, which also names any vacant site, and a distance from the defect is from the nearest of that site and its H. r²SCAN and LAK are meta-GGAs, and HSE06 is a screened hybrid. A shift is a core electron's binding energy, as XPS sees it, less its element's mean in the perfect cell. An initial-state shift has no hole, and is that of the depth of r²SCAN's 1s level, for the metals too. A shift with the hole comes from the cost in total energy of taking an electron from one atom's O 1s, In 3d, Ga 2p or Zn 2p shell and out of the cell, while the valence electrons relax, without spin, and the atoms and the other core electrons are held. That cost less the 1s level's depth is set against its mean over eight O, or two atoms of that metal, drawn at random from the perfect cell, and the difference is added to the initial-state shift. A defect's cell is aligned with the perfect one on the levels of the half of the atoms that lie furthest from the defect. The atoms described are any hydroxyl's O, the nearest metal to any H on metal and, where electrons are trapped, the nearby metal or pair of metals whose spheres gain most s electrons in r²SCAN. Beside an H, those must also match the metals that hold the electrons in our DFT code. If that leaves no O or no metal, the most changed one is added, which is that within 4 Å whose 1s level the defect moves most, up or down. In, Ga and Zn count as bonded to O within 2.65, 2.35 and 2.5 Å, and to H within 2.45, 2.2 and 2.25, and H to O within 1.3. An initial-state shift can have the wrong sign beside a defect: in our first 450 or so defects, r²SCAN's hole added 0.4 to 1.0 eV at a hydroxyl, and took 0.3 to 1.0 eV from a metal with trapped electrons, 0.2 ± 0.1 from a hydride's metal and 0.1 ± 0.2 from an O beside a vacancy. Beside a charged defect that was alone, with no free carriers, the shifts would be roughly 0.2 eV higher for each positive charge and lower for each negative one, which can be 100% of them, and that isn't added. The few drawn atoms leave the zero of the shifts with a hole unsure by about 0.04 eV, or 8% of a shift of 0.5 eV. In five defects' cells, a cutoff of 600 eV or four k-points moved r²SCAN's shifts by at most 0.01 eV, or 2% of their mean size. Between gases, such shifts were within about 5% of those of PySCF with all electrons, though each metal had only two or three gases. No larger cell was tried, and no second code has repeated a film. Against hydroxyls' measured O 1s shifts in eight crystalline hydroxides and oxyhydroxides, r²SCAN's were 14% (0.16 eV) off on average, mostly too small, which passes our bar of 25%. LAK's and HSE06's were 12% off. In amorphous InGaZnO₄, ZnGa₂O₄ and ZnAl₂O₄, seven separations of O 1s from a metal's line, less the same in that metal's own oxide, were 92% (0.23 eV) off in r²SCAN, which misses that bar, though the sources themselves scatter by 0.1 to 0.3 eV. The shifts of metal–metal bonds in GaSe and InSe had the right sign and were 33% too small, but are too few for a test. No shift at a vacancy or a hydride was checked. Sites with no such form, which can be most of them, give no value. Two sites that lead to one form count once, and a quantity is over those that have it in all its methods. The methods share their atoms, so they can agree on a difference that is only the sample's scatter."], "members": [{"member": "In:Ga:Zn = 2:1:1, cooled at 10 K/ps", "note": "Over 13 values, with a standard error of about 0.08. In 9, the form is shallow in r²SCAN, and may ionise in a larger cell. In 13, the form is of a sort that in HSE06 is almost never as stable as charge +1, except in Ga-rich films with no In. In 2, the form leaves a lasting rearrangement of the film. In 8, the form lies over another that a wider search found at its site.", "r²SCAN": 0.01, "LAK": -0.01, "HSE06": -0.01}, {"member": "In:Ga:Zn = 1:2:1, cooled at 10 K/ps", "note": "Over 9 values, with a standard error of about 0.08. In 4, the form lies over another that a wider search found at its site. In 9, the form is of a sort that in HSE06 is almost never as stable as charge +1, except in Ga-rich films with no In. In 1, the form leaves a lasting rearrangement of the film. In 3, the form is shallow in r²SCAN, and may ionise in a larger cell.", "r²SCAN": 0.11, "LAK": 0.1, "HSE06": 0.1}], "agreement": {"margin": 0.12, "all methods": {"on_each_member's_sign": {"agree": 0, "disagree": 0, "too_close_to_tell": 2}, "on_each_pair's_order": {"agree": 0, "disagree": 0, "too_close_to_tell": 1}}, "LAK against r²SCAN": {"on_each_member's_sign": {"agree": 0, "disagree": 0, "too_close_to_tell": 2}, "on_each_pair's_order": {"agree": 0, "disagree": 0, "too_close_to_tell": 1}, "mean_difference": -0.015, "mean_absolute_difference_as_percent_of_the_mean_size": null, "mean_absolute_difference_in_changes_between_members_as_percent_of_their_mean_size": null}, "HSE06 against r²SCAN": {"on_each_member's_sign": {"agree": 0, "disagree": 0, "too_close_to_tell": 2}, "on_each_pair's_order": {"agree": 0, "disagree": 0, "too_close_to_tell": 1}, "mean_difference": -0.015, "mean_absolute_difference_as_percent_of_the_mean_size": null, "mean_absolute_difference_in_changes_between_members_as_percent_of_their_mean_size": null}}}, {"quantity": "the mean over a film of the change from the perfect film in the mean initial-state shift of the O within 4 Å of the defect at charge +1, in eV", "methods_and_checks": ["Plane-wave PAW DFT in VASP 6.6.1, with the potentials In_d, Ga_d_GW, Zn, O and H, at 450 eV, in a periodic amorphous cell of about 72 metal atoms, made self-consistent at the one k-point (¼, ¼, ¼). Each run begins with a rough one in PBEsol, which in a charged cell gives a BRMIX warning, as it starts from neutral atoms. Every run is a single point at a structure that r²SCAN relaxed in our DFT code, in a cell that a learned potential had quenched. A defect's structure is a minimum from a search about one site. It needn't be the lowest there, nor its charge the stable one. The cell has one defect for about 100 O, and a uniform background cancels any charge. Its O are matched to the perfect film's by the least movement, which also names any vacant site, and a distance from the defect is from the nearest of that site and its H. r²SCAN and LAK are meta-GGAs, and HSE06 is a screened hybrid. A shift is a core electron's binding energy, as XPS sees it, less its element's mean in the perfect cell. An initial-state shift has no hole, and is that of the depth of r²SCAN's 1s level, for the metals too. A shift with the hole comes from the cost in total energy of taking an electron from one atom's O 1s, In 3d, Ga 2p or Zn 2p shell and out of the cell, while the valence electrons relax, without spin, and the atoms and the other core electrons are held. That cost less the 1s level's depth is set against its mean over eight O, or two atoms of that metal, drawn at random from the perfect cell, and the difference is added to the initial-state shift. A defect's cell is aligned with the perfect one on the levels of the half of the atoms that lie furthest from the defect. The atoms described are any hydroxyl's O, the nearest metal to any H on metal and, where electrons are trapped, the nearby metal or pair of metals whose spheres gain most s electrons in r²SCAN. Beside an H, those must also match the metals that hold the electrons in our DFT code. If that leaves no O or no metal, the most changed one is added, which is that within 4 Å whose 1s level the defect moves most, up or down. In, Ga and Zn count as bonded to O within 2.65, 2.35 and 2.5 Å, and to H within 2.45, 2.2 and 2.25, and H to O within 1.3. An initial-state shift can have the wrong sign beside a defect: in our first 450 or so defects, r²SCAN's hole added 0.4 to 1.0 eV at a hydroxyl, and took 0.3 to 1.0 eV from a metal with trapped electrons, 0.2 ± 0.1 from a hydride's metal and 0.1 ± 0.2 from an O beside a vacancy. Beside a charged defect that was alone, with no free carriers, the shifts would be roughly 0.2 eV higher for each positive charge and lower for each negative one, which can be 100% of them, and that isn't added. The few drawn atoms leave the zero of the shifts with a hole unsure by about 0.04 eV, or 8% of a shift of 0.5 eV. In five defects' cells, a cutoff of 600 eV or four k-points moved r²SCAN's shifts by at most 0.01 eV, or 2% of their mean size. Between gases, such shifts were within about 5% of those of PySCF with all electrons, though each metal had only two or three gases. No larger cell was tried, and no second code has repeated a film. Against hydroxyls' measured O 1s shifts in eight crystalline hydroxides and oxyhydroxides, r²SCAN's were 14% (0.16 eV) off on average, mostly too small, which passes our bar of 25%. LAK's and HSE06's were 12% off. In amorphous InGaZnO₄, ZnGa₂O₄ and ZnAl₂O₄, seven separations of O 1s from a metal's line, less the same in that metal's own oxide, were 92% (0.23 eV) off in r²SCAN, which misses that bar, though the sources themselves scatter by 0.1 to 0.3 eV. The shifts of metal–metal bonds in GaSe and InSe had the right sign and were 33% too small, but are too few for a test. No shift at a vacancy or a hydride was checked. Sites with no such form, which can be most of them, give no value. Two sites that lead to one form count once, and a quantity is over those that have it in all its methods. The methods share their atoms, so they can agree on a difference that is only the sample's scatter."], "members": [{"member": "In:Ga:Zn = 2:1:1, cooled at 10 K/ps", "note": "Over 24 values, with a standard error of about 0.02. In 4, the form leaves a lasting rearrangement of the film.", "r²SCAN": 0.11}, {"member": "In:Ga:Zn = 1:2:1, cooled at 10 K/ps", "note": "Over 24 values, with a standard error of about 0.02. In 7, the form leaves a lasting rearrangement of the film. In 2, the form lies over another that a wider search found at its site.", "r²SCAN": 0.1}]}, {"quantity": "the mean over a film of the change from the perfect film in the mean initial-state shift of the O within 4 Å of the defect at charge −1 (with two electrons trapped on metals), in eV", "methods_and_checks": ["Plane-wave PAW DFT in VASP 6.6.1, with the potentials In_d, Ga_d_GW, Zn, O and H, at 450 eV, in a periodic amorphous cell of about 72 metal atoms, made self-consistent at the one k-point (¼, ¼, ¼). Each run begins with a rough one in PBEsol, which in a charged cell gives a BRMIX warning, as it starts from neutral atoms. Every run is a single point at a structure that r²SCAN relaxed in our DFT code, in a cell that a learned potential had quenched. A defect's structure is a minimum from a search about one site. It needn't be the lowest there, nor its charge the stable one. The cell has one defect for about 100 O, and a uniform background cancels any charge. Its O are matched to the perfect film's by the least movement, which also names any vacant site, and a distance from the defect is from the nearest of that site and its H. r²SCAN and LAK are meta-GGAs, and HSE06 is a screened hybrid. A shift is a core electron's binding energy, as XPS sees it, less its element's mean in the perfect cell. An initial-state shift has no hole, and is that of the depth of r²SCAN's 1s level, for the metals too. A shift with the hole comes from the cost in total energy of taking an electron from one atom's O 1s, In 3d, Ga 2p or Zn 2p shell and out of the cell, while the valence electrons relax, without spin, and the atoms and the other core electrons are held. That cost less the 1s level's depth is set against its mean over eight O, or two atoms of that metal, drawn at random from the perfect cell, and the difference is added to the initial-state shift. A defect's cell is aligned with the perfect one on the levels of the half of the atoms that lie furthest from the defect. The atoms described are any hydroxyl's O, the nearest metal to any H on metal and, where electrons are trapped, the nearby metal or pair of metals whose spheres gain most s electrons in r²SCAN. Beside an H, those must also match the metals that hold the electrons in our DFT code. If that leaves no O or no metal, the most changed one is added, which is that within 4 Å whose 1s level the defect moves most, up or down. In, Ga and Zn count as bonded to O within 2.65, 2.35 and 2.5 Å, and to H within 2.45, 2.2 and 2.25, and H to O within 1.3. An initial-state shift can have the wrong sign beside a defect: in our first 450 or so defects, r²SCAN's hole added 0.4 to 1.0 eV at a hydroxyl, and took 0.3 to 1.0 eV from a metal with trapped electrons, 0.2 ± 0.1 from a hydride's metal and 0.1 ± 0.2 from an O beside a vacancy. Beside a charged defect that was alone, with no free carriers, the shifts would be roughly 0.2 eV higher for each positive charge and lower for each negative one, which can be 100% of them, and that isn't added. The few drawn atoms leave the zero of the shifts with a hole unsure by about 0.04 eV, or 8% of a shift of 0.5 eV. In five defects' cells, a cutoff of 600 eV or four k-points moved r²SCAN's shifts by at most 0.01 eV, or 2% of their mean size. Between gases, such shifts were within about 5% of those of PySCF with all electrons, though each metal had only two or three gases. No larger cell was tried, and no second code has repeated a film. Against hydroxyls' measured O 1s shifts in eight crystalline hydroxides and oxyhydroxides, r²SCAN's were 14% (0.16 eV) off on average, mostly too small, which passes our bar of 25%. LAK's and HSE06's were 12% off. In amorphous InGaZnO₄, ZnGa₂O₄ and ZnAl₂O₄, seven separations of O 1s from a metal's line, less the same in that metal's own oxide, were 92% (0.23 eV) off in r²SCAN, which misses that bar, though the sources themselves scatter by 0.1 to 0.3 eV. The shifts of metal–metal bonds in GaSe and InSe had the right sign and were 33% too small, but are too few for a test. No shift at a vacancy or a hydride was checked. Sites with no such form, which can be most of them, give no value. Two sites that lead to one form count once, and a quantity is over those that have it in all its methods. The methods share their atoms, so they can agree on a difference that is only the sample's scatter."], "members": [{"member": "In:Ga:Zn = 2:1:1, cooled at 10 K/ps", "note": "Over 34 values, with a standard error of about 0.02. In 26, the form is shallow in r²SCAN, and may ionise in a larger cell. In 21, the form lies over another that a wider search found at its site. In 34, the form is of a sort that in HSE06 is almost never as stable as charge +1, except in Ga-rich films with no In. In 6, the form leaves a lasting rearrangement of the film. In 3, the form relaxes to another structure in HSE06.", "r²SCAN": -0.06}, {"member": "In:Ga:Zn = 1:2:1, cooled at 10 K/ps", "note": "Over 28 values, with a standard error of about 0.02. In 28, the form is of a sort that in HSE06 is almost never as stable as charge +1, except in Ga-rich films with no In. In 7, the form leaves a lasting rearrangement of the film. In 13, the form lies over another that a wider search found at its site. In 9, the form is shallow in r²SCAN, and may ionise in a larger cell. In 1, the form relaxes to another structure in HSE06.", "r²SCAN": -0.08}]}, {"quantity": "the mean over a film of the change from the perfect film in the number of the cell's O with an initial-state shift of over +0.8 eV at charge +1", "methods_and_checks": ["Plane-wave PAW DFT in VASP 6.6.1, with the potentials In_d, Ga_d_GW, Zn, O and H, at 450 eV, in a periodic amorphous cell of about 72 metal atoms, made self-consistent at the one k-point (¼, ¼, ¼). Each run begins with a rough one in PBEsol, which in a charged cell gives a BRMIX warning, as it starts from neutral atoms. Every run is a single point at a structure that r²SCAN relaxed in our DFT code, in a cell that a learned potential had quenched. A defect's structure is a minimum from a search about one site. It needn't be the lowest there, nor its charge the stable one. The cell has one defect for about 100 O, and a uniform background cancels any charge. Its O are matched to the perfect film's by the least movement, which also names any vacant site, and a distance from the defect is from the nearest of that site and its H. r²SCAN and LAK are meta-GGAs, and HSE06 is a screened hybrid. A shift is a core electron's binding energy, as XPS sees it, less its element's mean in the perfect cell. An initial-state shift has no hole, and is that of the depth of r²SCAN's 1s level, for the metals too. A shift with the hole comes from the cost in total energy of taking an electron from one atom's O 1s, In 3d, Ga 2p or Zn 2p shell and out of the cell, while the valence electrons relax, without spin, and the atoms and the other core electrons are held. That cost less the 1s level's depth is set against its mean over eight O, or two atoms of that metal, drawn at random from the perfect cell, and the difference is added to the initial-state shift. A defect's cell is aligned with the perfect one on the levels of the half of the atoms that lie furthest from the defect. The atoms described are any hydroxyl's O, the nearest metal to any H on metal and, where electrons are trapped, the nearby metal or pair of metals whose spheres gain most s electrons in r²SCAN. Beside an H, those must also match the metals that hold the electrons in our DFT code. If that leaves no O or no metal, the most changed one is added, which is that within 4 Å whose 1s level the defect moves most, up or down. In, Ga and Zn count as bonded to O within 2.65, 2.35 and 2.5 Å, and to H within 2.45, 2.2 and 2.25, and H to O within 1.3. An initial-state shift can have the wrong sign beside a defect: in our first 450 or so defects, r²SCAN's hole added 0.4 to 1.0 eV at a hydroxyl, and took 0.3 to 1.0 eV from a metal with trapped electrons, 0.2 ± 0.1 from a hydride's metal and 0.1 ± 0.2 from an O beside a vacancy. Beside a charged defect that was alone, with no free carriers, the shifts would be roughly 0.2 eV higher for each positive charge and lower for each negative one, which can be 100% of them, and that isn't added. The few drawn atoms leave the zero of the shifts with a hole unsure by about 0.04 eV, or 8% of a shift of 0.5 eV. In five defects' cells, a cutoff of 600 eV or four k-points moved r²SCAN's shifts by at most 0.01 eV, or 2% of their mean size. Between gases, such shifts were within about 5% of those of PySCF with all electrons, though each metal had only two or three gases. No larger cell was tried, and no second code has repeated a film. Against hydroxyls' measured O 1s shifts in eight crystalline hydroxides and oxyhydroxides, r²SCAN's were 14% (0.16 eV) off on average, mostly too small, which passes our bar of 25%. LAK's and HSE06's were 12% off. In amorphous InGaZnO₄, ZnGa₂O₄ and ZnAl₂O₄, seven separations of O 1s from a metal's line, less the same in that metal's own oxide, were 92% (0.23 eV) off in r²SCAN, which misses that bar, though the sources themselves scatter by 0.1 to 0.3 eV. The shifts of metal–metal bonds in GaSe and InSe had the right sign and were 33% too small, but are too few for a test. No shift at a vacancy or a hydride was checked. Sites with no such form, which can be most of them, give no value. Two sites that lead to one form count once, and a quantity is over those that have it in all its methods. The methods share their atoms, so they can agree on a difference that is only the sample's scatter."], "members": [{"member": "In:Ga:Zn = 2:1:1, cooled at 10 K/ps", "note": "Over 24 values, with a standard error of about 0.18. In 4, the form leaves a lasting rearrangement of the film.", "r²SCAN": 0.58}, {"member": "In:Ga:Zn = 1:2:1, cooled at 10 K/ps", "note": "Over 24 values, with a standard error of about 0.34. In 7, the form leaves a lasting rearrangement of the film. In 2, the form lies over another that a wider search found at its site.", "r²SCAN": 0.54}]}, {"quantity": "the mean over a film of the change from the perfect film in the number of the cell's O with an initial-state shift of over +0.8 eV at charge −1 (with two electrons trapped on metals)", "methods_and_checks": ["Plane-wave PAW DFT in VASP 6.6.1, with the potentials In_d, Ga_d_GW, Zn, O and H, at 450 eV, in a periodic amorphous cell of about 72 metal atoms, made self-consistent at the one k-point (¼, ¼, ¼). Each run begins with a rough one in PBEsol, which in a charged cell gives a BRMIX warning, as it starts from neutral atoms. Every run is a single point at a structure that r²SCAN relaxed in our DFT code, in a cell that a learned potential had quenched. A defect's structure is a minimum from a search about one site. It needn't be the lowest there, nor its charge the stable one. The cell has one defect for about 100 O, and a uniform background cancels any charge. Its O are matched to the perfect film's by the least movement, which also names any vacant site, and a distance from the defect is from the nearest of that site and its H. r²SCAN and LAK are meta-GGAs, and HSE06 is a screened hybrid. A shift is a core electron's binding energy, as XPS sees it, less its element's mean in the perfect cell. An initial-state shift has no hole, and is that of the depth of r²SCAN's 1s level, for the metals too. A shift with the hole comes from the cost in total energy of taking an electron from one atom's O 1s, In 3d, Ga 2p or Zn 2p shell and out of the cell, while the valence electrons relax, without spin, and the atoms and the other core electrons are held. That cost less the 1s level's depth is set against its mean over eight O, or two atoms of that metal, drawn at random from the perfect cell, and the difference is added to the initial-state shift. A defect's cell is aligned with the perfect one on the levels of the half of the atoms that lie furthest from the defect. The atoms described are any hydroxyl's O, the nearest metal to any H on metal and, where electrons are trapped, the nearby metal or pair of metals whose spheres gain most s electrons in r²SCAN. Beside an H, those must also match the metals that hold the electrons in our DFT code. If that leaves no O or no metal, the most changed one is added, which is that within 4 Å whose 1s level the defect moves most, up or down. In, Ga and Zn count as bonded to O within 2.65, 2.35 and 2.5 Å, and to H within 2.45, 2.2 and 2.25, and H to O within 1.3. An initial-state shift can have the wrong sign beside a defect: in our first 450 or so defects, r²SCAN's hole added 0.4 to 1.0 eV at a hydroxyl, and took 0.3 to 1.0 eV from a metal with trapped electrons, 0.2 ± 0.1 from a hydride's metal and 0.1 ± 0.2 from an O beside a vacancy. Beside a charged defect that was alone, with no free carriers, the shifts would be roughly 0.2 eV higher for each positive charge and lower for each negative one, which can be 100% of them, and that isn't added. The few drawn atoms leave the zero of the shifts with a hole unsure by about 0.04 eV, or 8% of a shift of 0.5 eV. In five defects' cells, a cutoff of 600 eV or four k-points moved r²SCAN's shifts by at most 0.01 eV, or 2% of their mean size. Between gases, such shifts were within about 5% of those of PySCF with all electrons, though each metal had only two or three gases. No larger cell was tried, and no second code has repeated a film. Against hydroxyls' measured O 1s shifts in eight crystalline hydroxides and oxyhydroxides, r²SCAN's were 14% (0.16 eV) off on average, mostly too small, which passes our bar of 25%. LAK's and HSE06's were 12% off. In amorphous InGaZnO₄, ZnGa₂O₄ and ZnAl₂O₄, seven separations of O 1s from a metal's line, less the same in that metal's own oxide, were 92% (0.23 eV) off in r²SCAN, which misses that bar, though the sources themselves scatter by 0.1 to 0.3 eV. The shifts of metal–metal bonds in GaSe and InSe had the right sign and were 33% too small, but are too few for a test. No shift at a vacancy or a hydride was checked. Sites with no such form, which can be most of them, give no value. Two sites that lead to one form count once, and a quantity is over those that have it in all its methods. The methods share their atoms, so they can agree on a difference that is only the sample's scatter."], "members": [{"member": "In:Ga:Zn = 2:1:1, cooled at 10 K/ps", "note": "Over 34 values, with a standard error of about 0.15. In 26, the form is shallow in r²SCAN, and may ionise in a larger cell. In 21, the form lies over another that a wider search found at its site. In 34, the form is of a sort that in HSE06 is almost never as stable as charge +1, except in Ga-rich films with no In. In 6, the form leaves a lasting rearrangement of the film. In 3, the form relaxes to another structure in HSE06.", "r²SCAN": -0.03}, {"member": "In:Ga:Zn = 1:2:1, cooled at 10 K/ps", "note": "Over 28 values, with a standard error of about 0.22. In 28, the form is of a sort that in HSE06 is almost never as stable as charge +1, except in Ga-rich films with no In. In 7, the form leaves a lasting rearrangement of the film. In 13, the form lies over another that a wider search found at its site. In 9, the form is shallow in r²SCAN, and may ionise in a larger cell. In 1, the form relaxes to another structure in HSE06.", "r²SCAN": -0.14}]}]}